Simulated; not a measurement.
{"formula": "WMo5", "space_group": "Cmmm", "property": "plasma frequency and Fermi velocity", "method": {"name": "r²SCAN", "program": "The DFT code and BoltzTraP2 26.3.1", "known_error": "In our tests on 28 metals, its plasma frequencies missed the measured ones by 13% in the median and were mostly too high, most of all in the magnets Fe and FeSn, at 1.7 and 2.6 times the measured."}, "notes": ["BoltzTraP2 interpolated the bands from 2529 irreducible k-points. The sums over the Fermi surface are at 300 K, without spin–orbit coupling. The plasma frequency is Drude's, unscreened. All electrons are taken to have one mean free path λ, which isn't calculated. Correlations that make electrons heavier are left out."], "values": {"plasma_frequency_eV": 7.76, "rms_fermi_velocity_1e5_m_per_s": 8.3, "resistivity_times_mean_free_path_1e-16_ohm_m2": 7.22, "lowest_plasma_frequency_eV": 7.58, "highest_plasma_frequency_eV": 7.91, "resistivity_times_mean_free_path_along_best_axis_1e-16_ohm_m2": 6.88, "resistivity_times_mean_free_path_along_worst_axis_1e-16_ohm_m2": 7.51}, "structure": {"cell": {"a": 3.153, "b": 13.379, "c": 4.461}, "sites": [["W", "2a", 0, 0, 0], ["Mo", "2c", 0.5, 0, 0.5], ["Mo", "4i", 0, 0.3333, 0], ["Mo", "4j", 0, 0.1668, 0.5]], "relaxed_in": "r²SCAN", "starting_structure": "a calculated one from the Alexandria database"}, "ground_state": {"method": "r²SCAN", "program": "dft", "energy_above_hull_meV_per_atom": 5, "magnetic_order": "none"}, "notes_on_the_results": {"notes": ["The plasma frequency is 7.91 eV along a, 7.77 along b and 7.58 along c, with a root mean square of 7.76. On their own k-mesh, these sums have 0.52 states per eV and atom at the Fermi level.", "The resistivity times λ is 6.88 × 10⁻¹⁶ Ω m² along a, 7.31 along c and 7.51 along b, with a harmonic mean of 7.22."]}, "run_times": {"this_property": ["r²SCAN single point with band energies, 4 runs (6 atoms, 450 k-points): from 15 s (bands at 156 k-points) to 32 s (bands at 320 k-points) on 4 vCPUs (Intel Xeon), summing to 90 s.", "r²SCAN single point with band energies, 4 runs (6 atoms, 450 k-points): from 4 s (bands at 375 k-points) to 16 s (bands at 1,265 k-points) on 16 vCPUs, summing to 41 s.", "BoltzTraP2, band interpolation and Boltzmann transport, 4 runs (6 atoms): from 15 s (11 bands, 936 irreducible k-points) to 60 s (11 bands, 2,529 irreducible k-points) on 4 vCPUs (AMD EPYC), summing to 2.1 min.", "Together these used 25 vCPU-minutes."]}}